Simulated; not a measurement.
{"formula": "Rb2Na4Be2O5", "space_group": "P4_2/mnm", "property": "spin–orbit splittings at the band edges", "method": {"name": "r²SCAN with spin–orbit coupling", "program": "dft", "known_error": "In our tests on 11 semiconductors with no atom heavier than tellurium, r²SCAN's split-off energies were typically 5% under the measured ones (in Carrier and Wei, arXiv:cond-mat/0403409), while its gaps are usually too narrow, and its spin splittings have had only one test against measurement (Sakano et al., arXiv:1205.3005)."}, "notes": ["The bands, and so the gap, were made self-consistent with spin–orbit coupling, with no atom moved.", "The crystal has an inversion, which with time reversal keeps every level twofold, so no band's spins are split.", "The remaining notes are on the crystal's structure and ground state.", "The gap in r²SCAN is typically 20 to 30% too narrow, by our tests."], "structure": {"cell": {"a": 6.09, "c": 9.814}, "sites": [["Rb", "4f", 0.3154, 0.3154, 0], ["Na", "4d", 0, 0.5, 0.25], ["Na", "4e", 0, 0, 0.2276], ["Be", "4g", 0.1832, 0.8168, 0], ["O", "2a", 0, 0, 0], ["O", "8j", 0.2332, 0.2332, 0.359]], "relaxed_in": "r²SCAN", "starting_structure": "a guess, made by putting other elements into another crystal's structure, and relaxing or resizing it with learned potentials"}, "values": {"r²SCAN_gap_without_the_coupling_eV": 3.19, "r²SCAN_gap_with_the_coupling_eV": 3.19, "valence_top_at": "Γ", "conduction_bottom_at": "Γ", "valence_spin_splitting_meV": 0, "valence_spin_splitting_coefficient_α_eV_Å": 0, "conduction_spin_splitting_meV": 0, "conduction_spin_splitting_coefficient_α_eV_Å": 0}, "ground_state": {"method": "r²SCAN", "program": "dft", "energy_above_hull_meV_per_atom": 0, "magnetic_order": "none"}, "notes_on_the_results": {"notes": ["Without the coupling, neither edge is a threefold level that lies clear of the other bands, so no split-off energy is given."]}, "run_times": {"this_property": ["r²SCAN+SOC single point with band energies (26 atoms, 36 k-points, with a search for the band edges over many further k-points): 24 s on 16 vCPUs (Intel Xeon)."]}}